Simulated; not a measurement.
{"formula": "CaYCo", "space_group": "C2/m", "property": "plasma frequency and Fermi velocity", "method": {"name": "r²SCAN", "program": "The DFT code and BoltzTraP2 26.3.1", "known_error": "In our tests on 28 metals, its plasma frequencies missed the measured ones by 13% in the median and were mostly too high, most of all in the magnets Fe and FeSn, at 1.7 and 2.6 times the measured."}, "notes": ["BoltzTraP2 interpolated the bands from 514 irreducible k-points. The sums over the Fermi surface are at 300 K, without spin–orbit coupling. The plasma frequency is Drude's, unscreened. All electrons are taken to have one mean free path λ, which isn't calculated. Correlations that make electrons heavier are left out.", "These are the figures of the magnetic order that is given, and can change much with that order.", "The remaining notes are on the crystal's structure and ground state.", "r²SCAN puts the magnetic metals Cr, Fe and Co too low in energy beside many of their compounds, so one that has been made can seem unstable, most of all where that element is among its competing phases.", "r²SCAN can give a metal moments that are too large, or that the real one lacks, and can choose the wrong order."], "structure": {"cell": {"a": 15.303, "b": 3.9, "c": 5.614, "beta": 101.26}, "sites": [["Ca", "4i", 0.0829, 0, 0.2931], ["Y", "4i", 0.3347, 0, 0.1619], ["Co", "4i", 0.2589, 0, 0.605]], "relaxed_in": "r²SCAN", "starting_structure": "a calculated one from the Alexandria database"}, "values": {"plasma_frequency_eV": 1.82, "rms_fermi_velocity_1e5_m_per_s": 2.28, "resistivity_times_mean_free_path_1e-16_ohm_m2": 38.7, "lowest_plasma_frequency_eV": 1.6, "highest_plasma_frequency_eV": 2.08, "resistivity_times_mean_free_path_along_best_axis_1e-16_ohm_m2": 30.1, "resistivity_times_mean_free_path_along_worst_axis_1e-16_ohm_m2": 52.9}, "ground_state": {"method": "r²SCAN", "program": "dft", "energy_above_hull_meV_per_atom": 99, "magnetic_order": "antiferromagnetic"}, "notes_on_the_results": {"notes": ["The plasma frequency is 2.08 eV at 10° from c, 1.73 at 10° from the normal to the bc plane and 1.60 along b, with a root mean square of 1.82. On their own k-mesh, these sums have 0.66 states per eV and atom at the Fermi level.", "The resistivity times λ is 30.1 × 10⁻¹⁶ Ω m² at 11° from c, 39.3 at 11° from the normal to the bc plane and 52.9 along b, with a harmonic mean of 38.7."]}, "run_times": {"this_property": ["r²SCAN single point with band energies, 5 runs (12 atoms, 324 k-points, spin-polarised): from 53 s (bands at 198 k-points) to 1.9 min (bands at 320 k-points) on 16 vCPUs (Intel Xeon), summing to 6.9 min.", "BoltzTraP2, band interpolation and Boltzmann transport, 3 runs (12 atoms, 14 bands): from 3 s (69 irreducible k-points) to 4 s (514 irreducible k-points) on 4 vCPUs (AMD EPYC), summing to 10 s.", "Together these used 1.8 vCPU-hours."]}}